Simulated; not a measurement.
{"formula": "Mg4Pd2Ga5", "space_group": "P2/m", "property": "plasma frequency and Fermi velocity", "method": {"name": "r²SCAN", "program": "The DFT code and BoltzTraP2 26.3.1", "known_error": "In our tests on 28 metals, its plasma frequencies missed the measured ones by 13% in the median and were mostly too high, most of all in the magnets Fe and FeSn, at 1.7 and 2.6 times the measured."}, "notes": ["BoltzTraP2 interpolated the bands from 16554 irreducible k-points. The sums over the Fermi surface are at 300 K, without spin–orbit coupling. The plasma frequency is Drude's, unscreened. All electrons are taken to have one mean free path λ, which isn't calculated. Correlations that make electrons heavier are left out."], "structure": {"cell": {"a": 6.838, "b": 3.08, "c": 9.159, "beta": 94.27}, "sites": [["Mg", "2m", 0.2512, 0, 0.5501], ["Mg", "2m", 0.331, 0, 0.1142], ["Pd", "2n", 0.4288, 0.5, 0.3495], ["Ga", "1b", 0, 0.5, 0], ["Ga", "2n", 0.0556, 0.5, 0.3028], ["Ga", "2n", 0.306, 0.5, 0.8334]], "relaxed_in": "r²SCAN", "starting_structure": "a calculated one from the Alexandria database"}, "values": {"plasma_frequency_eV": 5.76, "rms_fermi_velocity_1e5_m_per_s": 8.22, "resistivity_times_mean_free_path_1e-16_ohm_m2": 13.2, "lowest_plasma_frequency_eV": 4.89, "highest_plasma_frequency_eV": 6.71, "resistivity_times_mean_free_path_along_best_axis_1e-16_ohm_m2": 10.1, "resistivity_times_mean_free_path_along_worst_axis_1e-16_ohm_m2": 17.5}, "ground_state": {"method": "r²SCAN", "program": "dft", "energy_above_hull_meV_per_atom": 72, "magnetic_order": "none"}, "notes_on_the_results": {"notes": ["The plasma frequency is 6.71 eV along b, 5.52 at 14° from a and 4.89 at 14° from the normal to the ab plane, with a root mean square of 5.76. On their own k-mesh, these sums have 0.33 states per eV and atom at the Fermi level.", "The resistivity times λ is 10.1 × 10⁻¹⁶ Ω m² along b, 14.0 at 8° from a and 17.5 at 8° from the normal to the ab plane, with a harmonic mean of 13.2."]}, "run_times": {"this_property": ["r²SCAN single point with band energies, 24 runs (11 atoms, 264 k-points): from 13 s (bands at 110 k-points) to 46 s (bands at 1,656 k-points) on 16 vCPUs (AMD EPYC), summing to 13 min.", "BoltzTraP2, band interpolation and Boltzmann transport, 4 runs (11 atoms, 6 bands): from 8 s (110 irreducible k-points) to 45 s (2,158 irreducible k-points) on 4 vCPUs (AMD EPYC), summing to 83 s.", "BoltzTraP2, band interpolation and Boltzmann transport, 2 runs (11 atoms, 6 bands): 2.6 min (6,006 irreducible k-points) and 17 min (16,554 irreducible k-points) on 32 vCPUs.", "Together these used 14 vCPU-hours."]}}